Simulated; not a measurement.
{"title": "Infrared bands before and after a step. Ge₂H₆(g) → Ge₂H₅* + H*, at the two atoms of one dimer (bare Si and bare Ge) on Si(001)-2×1", "sort": "dissociative adsorption", "process": "epitaxy on Si from the vapour, or its doping, pretreatment or contamination", "equation": "Ge₂H₆(g) → Ge₂H₅* + H*", "surface": "Si(001)-2×1: rows of dimers, eight to a cell. It is clean. The site is the two atoms of one dimer (Si and Ge), which are bare. In the equation, * marks a group on the surface.", "molecules": ["digermane"], "series": [{"series": "dissociative adsorption, as the reaction changes (crystal: Si; face: (001)-2×1; cover of the other sites: none; at the two atoms of one dimer (bare Si and bare Ge))", "what_changes": "the reaction", "here": "Ge₂H₆(g) → Ge₂H₅* + H*"}, {"series": "dissociative adsorption, as the site's atoms change (reaction: Ge₂H₆(g) → Ge₂H₅* + H*; crystal: Si; face: (001)-2×1; cover of the other sites: none; site: the two atoms of one dimer)", "what_changes": "the site's atoms", "here": "at the two atoms of one dimer (bare Si and bare Ge)"}, {"series": "dissociative adsorption, as the cover of the other sites changes (reaction: Ge₂H₆(g) → Ge₂H₅* + H*; crystal: Si; face: (001)-2×1; at the two atoms of one dimer (bare Si and bare Ge))", "what_changes": "the cover of the other sites", "here": "none"}, {"series": "dissociative adsorption, as the site changes (reaction: Ge₂H₆(g) → Ge₂H₅* + H*; crystal: Si; face: (001)-2×1; cover of the other sites: none; site's atoms: Si and Ge)", "what_changes": "the site", "here": "at the two atoms of one dimer (bare Si and bare Ge)"}], "method": {"structures": "The slab has 7 atomic layers, and was built at the bulk's r²SCAN+rVV10 lattice constants. Its lowest two layers are held, as is the underside's ending of H. The top's reconstruction and cover were chosen, and weren't tested against others. A learned potential (or in a few steps a rule) proposed the step's product, and r²SCAN+rVV10 in our DFT code relaxed it and the surface before the step. Lower forms may exist. The periodic cell is 15.37 by 15.37 Å at 90°, with about 10 Å of vacuum along z. For this record each method relaxed all but the 64 held atoms again, in that same cell, by our quasi-Newton optimiser on VASP's forces, to 0.015 eV/Å unless a doubt says otherwise.", "dft": "Plane-wave PAW DFT in VASP 6.6.1, with a cutoff of 520 eV, the single k-point (0.25, 0.25), Gaussian smearing of 0.02 eV, a dipole correction, and no spin unless a note says so. A value is r²SCAN+rVV10's unless it names another method.", "vibrations": "Each method's force constants are from central differences of its forces, at ±0.03 Å, or ±0.015 Å for an H on C, N, O, F or another H. Only the atoms whose positions are listed move: the added and the reacting groups, some other groups whose bond to H the step stretches, shortens or turns, and some of the atoms that hold them. The others are held in place, and atoms that a translation of the slab relates share their constants.", "bands": "A band gathers nearby modes with one assignment, and gives their summed intensity and their mean wavenumber, weighted by the intensities of r²SCAN+rVV10's modes. Another method's modes, and those with every moving H replaced by D, are matched by overlap, and left out where that is poor. Modes under 300 cm⁻¹ aren't given, nor the slab's own, nor most that are dark because like groups move out of phase. A band's coupling is the kinetic energy that the held neighbours would have as free masses, as a share of its own. It's stated from 4%, where the band is less sure, and the band is left out from 8%, or from 30% for a ligand's own motion. Some that are given still lie among the slab's own phonons, and would mix with them.", "assignments": "Our code makes the assignments, by each bond's share of the potential energy and the bends' kinetic energies. Shares are rough for bends, and for bonds in a ring or a bridge, so a name with a share under half is unsure too. “On” lists a group's bonded neighbours, and a dash says nothing of a bond's order. Symmetric and antisymmetric compare a bridge's bonds to like atoms, and otherwise the like bonds of the atom that is named first. A force constant is the Cartesian one between the bond's two atoms, along the bond, and not a valence one.", "intensities": "An intensity is the usual double-harmonic one, per mole of cells, for only the named directions of the field. The normal one is from the slope of the whole cell's dipole, so it includes the slab's screening, and is that for a field in the vacuum. That slope is found from the forces in fields of ±0.1 V/Å. The in-plane one sums both directions, from PBEsol's Born charges by perturbation theory, with no dipole correction. These are rough on so few k-points, and what their sum misses zero by is taken off the slab's own heavy atoms. ", "anharmonicity": "“With anharmonicity” is an estimate for stretches of H, which takes each bond as a Morse oscillator whose exponent is from DFT's forces at ±0.06 Å, with one exponent for all of a carbon's H. It's rough for hydrogen-bonded groups."}, "known_errors": ["Against 31 measured bands of groups on semiconductors, r²SCAN+rVV10's wavenumbers (with anharmonicity for stretches of H, and otherwise harmonic) are a median 0.6% off, or 12 cm⁻¹, with 12 too high. 30 are within 6%, and the worst is 7% off. Of 23 differences of 20 cm⁻¹ or more between like bands, 23 have the right sign, and their median error is 30%. That passed our marks, which were a median of 2.5%, nine in ten within 6%, four signs in five, and differences to 50%.", "Intensities weren't checked on surfaces. In 21 measured bands of 8 small gases, r²SCAN+rVV10's are a median 18% off, and lie between 0.7 and 1.6 times the measured ones, which are themselves unsure by 10 to 20%.", "On 10 structures, letting one more shell of atoms move moved the bands above 1200 cm⁻¹ by a median of under 0.1% (at most 0.9%), and moved or split the lower ones by a median 0.7% (at most 7.4%). The former's intensities of over 10 km/mol changed by a median of under 1% (at most 87%).", "On 10 structures, a cutoff of 800 eV with finer grids (or on a metal a finer k-mesh and semicore shells) moved the bands above 1200 cm⁻¹ by a median 0.4% (at most 0.9%), and moved or split the lower ones by a median 0.2% (at most 2.1%). The former's intensities of over 10 km/mol changed by a median 3% (at most 25%).", "Wavenumbers are unscaled, and are for this one structure at rest, with its periodic images moving in phase. Overtones, Fermi resonances, line widths, temperature, other conformers and sites, and coupling to groups that are held are all left out."], "after_the_step": {"moving_atoms": "Ge₃SiH₆", "modes_given": "16 of 30", "bands": [{"assignment": "Si–H stretch of SiH on Ge and two Si", "at": "Si11", "modes": 1, "harmonic_per_cm": {"r²SCAN+rVV10": 2155, "rev-vdW-DF2": 2076, "PBEsol": 2086}, "with_anharmonicity_per_cm": 2075, "harmonic_with_D_per_cm": 1550, "normal_intensity_km_per_mol": {"r²SCAN+rVV10": 15, "rev-vdW-DF2": 12, "PBEsol": 11}, "in_plane_intensity_km_per_mol": {"PBEsol": 14}, "bond_Å": {"r²SCAN+rVV10": 1.493, "rev-vdW-DF2": 1.506, "PBEsol": 1.508}, "force_constant_eV_per_Å2": 16.1}, {"assignment": "antisymmetric Ge–H stretch of GeH₂ on two Ge", "at": "Ge146", "share_percent": 57, "mixed_with": "antisymmetric Ge–H stretch of GeH₂ on Ge (42%)", "modes": 1, "harmonic_per_cm": {"r²SCAN+rVV10": 2142, "rev-vdW-DF2": 2053, "PBEsol": 2075}, "with_anharmonicity_per_cm": 2063, "harmonic_with_D_per_cm": 1527, "normal_intensity_km_per_mol": {"r²SCAN+rVV10": 52, "rev-vdW-DF2": 56, "PBEsol": 21}, "in_plane_intensity_km_per_mol": {"PBEsol": 40}, "bond_Å": {"r²SCAN+rVV10": 1.529, "rev-vdW-DF2": 1.544, "PBEsol": 1.538}, "force_constant_eV_per_Å2": 15.9}, {"assignment": "Ge–H stretch of GeH₂ on Ge", "at": "Ge145", "share_percent": 58, "mixed_with": "antisymmetric Ge–H stretch of GeH₂ on two Ge (42%)", "modes": 1, "harmonic_per_cm": {"r²SCAN+rVV10": 2134, "rev-vdW-DF2": 2045, "PBEsol": 2059}, "with_anharmonicity_per_cm": 2056, "harmonic_with_D_per_cm": 1521, "normal_intensity_km_per_mol": {"r²SCAN+rVV10": 2.3, "rev-vdW-DF2": 1.5, "PBEsol": 25}, "in_plane_intensity_km_per_mol": {"PBEsol": 58}, "bond_Å": {"r²SCAN+rVV10": 1.53, "rev-vdW-DF2": 1.545, "PBEsol": 1.541}, "force_constant_eV_per_Å2": 16.0}, {"assignment": "symmetric Ge–H stretch of GeH₂ on two Ge", "at": "Ge146", "modes": 1, "harmonic_per_cm": {"r²SCAN+rVV10": 2106, "rev-vdW-DF2": 2012, "PBEsol": 2044}, "with_anharmonicity_per_cm": 2027, "harmonic_with_D_per_cm": 1497, "normal_intensity_km_per_mol": {"r²SCAN+rVV10": 20, "rev-vdW-DF2": 21, "PBEsol": 21}, "in_plane_intensity_km_per_mol": {"PBEsol": 100}, "bond_Å": {"r²SCAN+rVV10": 1.533, "rev-vdW-DF2": 1.547, "PBEsol": 1.541}, "force_constant_eV_per_Å2": 15.6}, {"assignment": "Ge–H stretch of GeH₂ on Ge", "at": "Ge145", "modes": 1, "harmonic_per_cm": {"r²SCAN+rVV10": 2068, "rev-vdW-DF2": 1963, "PBEsol": 1946}, "with_anharmonicity_per_cm": 1975, "harmonic_with_D_per_cm": 1471, "normal_intensity_km_per_mol": {"r²SCAN+rVV10": 6.1, "rev-vdW-DF2": 8.5, "PBEsol": 5.2}, "in_plane_intensity_km_per_mol": {"PBEsol": 76}, "bond_Å": {"r²SCAN+rVV10": 1.533, "rev-vdW-DF2": 1.549, "PBEsol": 1.549}, "force_constant_eV_per_Å2": 15.6}, {"assignment": "antisymmetric stretch of H on Ge and Si", "at": "H151", "modes": 1, "harmonic_per_cm": {"r²SCAN+rVV10": 1695, "rev-vdW-DF2": 1597, "PBEsol": 1628}, "harmonic_with_D_per_cm": 1202, "normal_intensity_km_per_mol": {"r²SCAN+rVV10": 140, "rev-vdW-DF2": 120, "PBEsol": 99}, "in_plane_intensity_km_per_mol": {"PBEsol": 1200}}, {"assignment": "symmetric stretch of H on Ge and Si", "at": "H151", "modes": 1, "harmonic_per_cm": {"r²SCAN+rVV10": 926, "rev-vdW-DF2": 880, "PBEsol": 896}, "harmonic_with_D_per_cm": 659, "normal_intensity_km_per_mol": {"r²SCAN+rVV10": 3.5, "rev-vdW-DF2": 2.7, "PBEsol": 3.1}, "in_plane_intensity_km_per_mol": {"PBEsol": 56}}, {"assignment": "scissor of GeH₂ on two Ge", "at": "Ge146", "mixed_with": "scissor of GeH₂ on Ge (16%)", "modes": 1, "harmonic_per_cm": {"r²SCAN+rVV10": 848, "rev-vdW-DF2": 817, "PBEsol": 812}, "harmonic_with_D_per_cm": 604, "normal_intensity_km_per_mol": {"r²SCAN+rVV10": 43, "rev-vdW-DF2": 42, "PBEsol": 40}, "in_plane_intensity_km_per_mol": {"PBEsol": 110}}, {"assignment": "scissor of GeH₂ on Ge", "at": "Ge145", "mixed_with": "scissor of GeH₂ on two Ge (16%)", "modes": 1, "harmonic_per_cm": {"r²SCAN+rVV10": 831, "rev-vdW-DF2": 804, "PBEsol": 798}, "harmonic_with_D_per_cm": 592, "normal_intensity_km_per_mol": {"r²SCAN+rVV10": 2.1, "rev-vdW-DF2": 0.0, "PBEsol": 0.0}, "in_plane_intensity_km_per_mol": {"PBEsol": 210}}, {"assignment": "wag of GeH₂ on Ge", "at": "Ge145", "share_percent": 38, "mixed_with": "wag of H on Ge and Si (32%)", "modes": 1, "harmonic_per_cm": {"r²SCAN+rVV10": 734, "rev-vdW-DF2": 713, "PBEsol": 703}, "harmonic_with_D_per_cm": 525, "normal_intensity_km_per_mol": {"r²SCAN+rVV10": 21, "rev-vdW-DF2": 19, "PBEsol": 19}, "in_plane_intensity_km_per_mol": {"PBEsol": 200}}, {"assignment": "bend of SiH on Ge and two Si", "at": "Si11", "modes": 2, "harmonic_per_cm": {"r²SCAN+rVV10": 619, "rev-vdW-DF2": 592, "PBEsol": 581}, "range_per_cm": [603, 625], "harmonic_with_D_per_cm": 460, "normal_intensity_km_per_mol": {"r²SCAN+rVV10": 0.1, "rev-vdW-DF2": 0.1, "PBEsol": 0.1}, "in_plane_intensity_km_per_mol": {"PBEsol": 570}}, {"assignment": "twist of GeH₂ on two Ge", "at": "Ge146", "modes": 1, "harmonic_per_cm": {"r²SCAN+rVV10": 611, "rev-vdW-DF2": 585, "PBEsol": 584}, "harmonic_with_D_per_cm": 437, "normal_intensity_km_per_mol": {"r²SCAN+rVV10": 0.3, "rev-vdW-DF2": 0.4, "PBEsol": 0.6}, "in_plane_intensity_km_per_mol": {"PBEsol": 7.2}}, {"assignment": "wag of GeH₂ on two Ge", "at": "Ge146", "modes": 1, "harmonic_per_cm": {"r²SCAN+rVV10": 576, "rev-vdW-DF2": 547, "PBEsol": 545}, "harmonic_with_D_per_cm": 416, "normal_intensity_km_per_mol": {"r²SCAN+rVV10": 4.6, "rev-vdW-DF2": 5.6, "PBEsol": 4.0}, "in_plane_intensity_km_per_mol": {"PBEsol": 550}}, {"assignment": "wag of GeH₂ on Ge", "at": "Ge145", "share_percent": 45, "mixed_with": "rock of GeH₂ on Ge (26%)", "modes": 1, "harmonic_per_cm": {"r²SCAN+rVV10": 482, "rev-vdW-DF2": 462, "PBEsol": 469}, "harmonic_with_D_per_cm": 346, "normal_intensity_km_per_mol": {"r²SCAN+rVV10": 16, "rev-vdW-DF2": 14, "PBEsol": 12}, "in_plane_intensity_km_per_mol": {"PBEsol": 190}}, {"assignment": "rock of GeH₂ on Ge", "at": "Ge145", "share_percent": 32, "mixed_with": "wag of H on Ge and Si (25%); rock of GeH₂ on two Ge (21%)", "modes": 1, "harmonic_per_cm": {"r²SCAN+rVV10": 426, "rev-vdW-DF2": 412, "PBEsol": 413}, "normal_intensity_km_per_mol": {"r²SCAN+rVV10": 0.2, "rev-vdW-DF2": 0.1, "PBEsol": 0.4}, "in_plane_intensity_km_per_mol": {"PBEsol": 90}}], "agreement": "rev-vdW-DF2's wavenumbers lie a mean 4.2% below r²SCAN+rVV10's, and it agrees on the order of 25 of 25 pairs of bands 20 to 200 cm⁻¹ apart. PBEsol's wavenumbers lie a mean 4.0% below r²SCAN+rVV10's, and it agrees on the order of 25 of 25 pairs of bands 20 to 200 cm⁻¹ apart.", "positions_Å": "Si11 8.30 7.71 13.71; Ge12 10.74 7.73 13.74; Ge145 12.27 10.56 15.99; Ge146 11.75 8.19 15.90; H147 7.83 7.72 15.13; H148 13.12 7.52 16.07; H149 10.88 7.85 17.11; H150 13.59 10.96 15.33; H151 11.20 11.40 15.09; H152 12.07 11.28 17.32"}, "difference_spectrum": {"about": "r²SCAN+rVV10's harmonic spectrum of the moving groups alone, after the step less before, for a field along the normal, with Gaussian lines 20 cm⁻¹ wide at half height. These are its largest peaks above 990 cm⁻¹ that come from the bands given, each as the km/mol of one line of the same height. A band that only shifts makes a loss beside a gain, though one of the two can be too low or too weak to be listed. Gases aren't included. Nor are any groups that were held, whose intensities can change by as much or more, as an adsorbate screens or turns them.", "peaks": [{"per_cm": 2143, "gain": 58, "mostly": "antisymmetric Ge–H stretch of GeH₂ on two Ge"}, {"per_cm": 2106, "gain": 20, "mostly": "symmetric Ge–H stretch of GeH₂ on two Ge"}, {"per_cm": 2068, "gain": 6.1, "mostly": "Ge–H stretch of GeH₂ on Ge"}, {"per_cm": 1695, "gain": 140, "mostly": "antisymmetric stretch of H on Ge and Si"}]}, "notes": ["No bands were calculated before the step, where the reacting site has only bare atoms."], "run_times": ["r²SCAN+rVV10 relaxation in VASP, after a rough warm-up in PBEsol (152 atoms): 801 s on 32 vCPUs (AMD EPYC).", "r²SCAN+rVV10 force constants and dipole derivatives by finite differences in VASP, after a rough warm-up in PBEsol, 3 runs (152 atoms): 5,905 to 21,371 s each on 32 vCPUs (AMD EPYC).", "r²SCAN+rVV10 forces in two fields along the normal in VASP, after a rough warm-up in PBEsol (152 atoms): 1,459 s on 32 vCPUs (Intel Xeon).", "rev-vdW-DF2 relaxation in VASP, after a rough warm-up in PBEsol (152 atoms): 2,224 s on 16 vCPUs (Intel Xeon).", "rev-vdW-DF2 force constants and dipole derivatives by finite differences in VASP, after a rough warm-up in PBEsol, 2 runs (152 atoms): 9,506 to 13,634 s each on 16 vCPUs (AMD EPYC).", "rev-vdW-DF2 forces in two fields along the normal in VASP, after a rough warm-up in PBEsol (152 atoms): 1,352 s on 16 vCPUs (AMD EPYC).", "PBEsol relaxation in VASP, after a rough warm-up in PBEsol (152 atoms): 1,456 s on 16 vCPUs (AMD EPYC).", "PBEsol force constants and dipole derivatives by finite differences in VASP, after a rough warm-up in PBEsol, 2 runs (152 atoms): 4,856 to 7,874 s each on 16 vCPUs (AMD EPYC).", "PBEsol Born charges by perturbation theory in VASP, after a rough warm-up in PBEsol (152 atoms): 3,135 s on 16 vCPUs (Intel Xeon).", "PBEsol forces in two fields along the normal in VASP, after a rough warm-up in PBEsol (152 atoms): 868 s on 16 vCPUs (Intel Xeon)."]}